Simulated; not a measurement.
{"formula": "Zr7Bi4", "space_group": "C2/m", "property": "orbital make-up of the electronic states", "method": {"name": "r²SCAN, with Löwdin's projections of the states", "program": "our DFT code", "known_error": "In our tests on 61 crystals, our DFT code and VASP agreed within 0.05 eV on a centre and 1 point on a share nine times in ten, but another choice of orbitals often changes a share by 10 to 60% of itself, and typically moves a centre by 0.1 eV, or by 0.3 for an early metal's d and 0.7 for a metal's p."}, "notes": ["Our DFT code projects the states on free atoms' orbitals, made orthogonal by Löwdin's method, and our own script averages over energy, so counts and shares are approximate.", "A shell's centre is the mean energy of the middle 80% of its filled states, over all its element's atoms, and its marks are the means around their 10% and 90% points. Its count includes its share of the bonds, so a formally empty shell has one too.", "Energies are from the Fermi level, and states are counted down to −17 eV. A shell may have gaps between its marks, so its centre is a mean and needn't be a level. Weight in a distant band can pull a mark far out, and the centre too.", "Densities of states are of both spins, and are converged to about 5%, except beside narrow peaks and in dips. Those at the Fermi level are averaged over about 0.1 eV, so beside a steep edge they take in its tail.", "The rest of the states lies in shells that aren't named, such as most elements' outer s, or in no orbital, as between the atoms. Most metals' empty p shells aren't projected on, so their neighbours' counts and shares take in part of that weight.", "These states are calculated without spin–orbit coupling, which would split Bi 6p."], "values": {"filled_shells": {"Zr 4d": {"electrons_per_atom": 3.2, "centre_eV": -1.57, "lower_mark_eV": -4.9, "upper_mark_eV": -0.3}, "Bi 6s": {"electrons_per_atom": 1.6, "centre_eV": -11.63, "lower_mark_eV": -12.1, "upper_mark_eV": -10.2}, "Bi 6p": {"electrons_per_atom": 3.6, "centre_eV": -3.37, "lower_mark_eV": -4.8, "upper_mark_eV": -1.7}}, "states_at_the_fermi_level_per_eV_per_atom": 0.56, "mean_states_per_eV_per_atom_in_ranges_from_the_fermi_level": {"−1.5 to 0 eV": 0.96, "−0.3 to 0 eV": 0.75, "0 to 0.3 eV": 0.54, "0 to 1.5 eV": 0.57}, "shares_at_the_fermi_level_percent": {"Zr 4d": 89, "Bi 6p": 5, "the rest": 6}, "states_at_the_fermi_level_per_eV_per_atom_of_its_element": {"Zr 4d": 0.79, "Bi 6s": 0.006, "Bi 6p": 0.078}}, "structure": {"cell": {"a": 17.852, "b": 3.931, "c": 15.758, "beta": 104.74}, "sites": [["Zr", "2a", 0, 0, 0], ["Zr", "2d", 0, 0.5, 0.5], ["Zr", "4i", 0.0027, 0, 0.6526], ["Zr", "4i", 0.1897, 0, 0.5446], ["Zr", "4i", 0.1982, 0, 0.3041], ["Zr", "4i", 0.2115, 0, 0.7985], ["Zr", "4i", 0.3287, 0, 0.0403], ["Zr", "4i", 0.4272, 0, 0.8258], ["Bi", "4i", 0.0617, 0, 0.8442], ["Bi", "4i", 0.1717, 0, 0.1031], ["Bi", "4i", 0.3691, 0, 0.3401], ["Bi", "4i", 0.3739, 0, 0.6042]], "relaxed_in": "r²SCAN", "starting_structure": "a calculated one from the Open Quantum Materials Database"}, "ground_state": {"method": "r²SCAN", "program": "our DFT code", "energy_above_hull_meV_per_atom": 9, "magnetic_order": "none"}, "notes_on_the_results": {"notes": ["Within 1.5 eV of the Fermi level the density of states, per eV and atom and averaged over about 0.1 eV, is highest (1.30) at −1.00 eV. It stays above half of that from −1.33 to −0.08 eV. Within 1.5 eV of the Fermi level it is lowest (0.27) at the lower end of that range."]}, "run_times": {"this_property": ["Our DFT code, r²SCAN single point with density of states (22 atoms, 243 k-points, 1,445-point k-mesh for the density of states): 3.6 min on 16 vCPUs (AMD EPYC)."]}}